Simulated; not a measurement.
{"formula": "KPbFeOF6", "space_group": "P2_1/m", "property": "orbital make-up of the electronic states", "method": {"name": "r²SCAN+U (U = 2.5 eV on Fe), with Löwdin's projections of the states", "program": "our DFT code", "known_error": "In our tests on eleven compounds of Cr to Ni, VASP's U, which acts on other orbitals than our DFT code's, gave the d states 1 to 9 points more of the valence edge, in one made the lowest empty state another band's, and moved the d states' centre up by up to 0.4 eV and the anion's p down by up to 0.6 in the five where those were compared, while another choice of orbitals often changes a share by 10 to 60% of itself."}, "notes": ["Our DFT code projects the states on free atoms' orbitals, made orthogonal by Löwdin's method, and our own script averages over energy, so counts and shares are approximate.", "A shell's centre is the mean energy of the middle 80% of its filled states, over all its element's atoms, and its marks are the means around their 10% and 90% points. Its count includes its share of the bonds, so a formally empty shell has one too.", "What a shell has below the lowest energy that is counted, as in the 2s bands of N, O and F, is left out, so its count can be short.", "Energies are from the valence-band top, and states are counted down to −12 eV, or −17 for K 3p and Pb 6s. A shell may have gaps between its marks, so its centre is a mean and needn't be a level. Weight in a distant band can pull a mark far out, and the centre too.", "The U lowers the filled states of the shell that it acts on and raises the empty ones, so these figures depend on its size.", "The shares of the highest filled and the lowest empty state are means over any states that are degenerate with them. Those within 0.3 eV can differ, since a flatter band nearby can outweigh that state.", "The rest of the states lies in shells that aren't named, such as most elements' outer s, or in no orbital, as between the atoms. Most metals' empty p shells aren't projected on, so their neighbours' counts and shares take in part of that weight.", "These states are calculated without spin–orbit coupling, which would split Pb 6p.", "The remaining notes are on the crystal's structure and ground state.", "In our tests on five chlorides and bromides, the gap in r²SCAN with a U was up to 1.5 eV too narrow. We have tested no fluoride, whose gap may be several eV too narrow.", "r²SCAN+U can choose the wrong magnetic order, or give one to a crystal that really has none."], "caution": "The crystal's structure or ground state is in some doubt; see the notes after the results.", "values": {"filled_shells": {"K 3p": {"electrons_per_atom": 6.0, "centre_eV": -10.54, "lower_mark_eV": -10.6, "upper_mark_eV": -10.5}, "Pb 6s": {"electrons_per_atom": 1.9, "centre_eV": -4.35, "lower_mark_eV": -7.1, "upper_mark_eV": -0.4}, "Pb 6p": {"electrons_per_atom": 0.6, "centre_eV": -3.48, "lower_mark_eV": -5.8, "upper_mark_eV": -1.4}, "Fe 3d": {"electrons_per_atom": 5.5, "centre_eV": -5.55, "lower_mark_eV": -6.9, "upper_mark_eV": -1.8}, "O 2p": {"electrons_per_atom": 3.7, "centre_eV": -4.95, "lower_mark_eV": -7.5, "upper_mark_eV": -0.4}, "F 2p": {"electrons_per_atom": 5.7, "centre_eV": -2.62, "lower_mark_eV": -4.7, "upper_mark_eV": -1.5}}, "shares_within_0.3_eV_of_the_valence_band_top_percent": {"F 2p": 56, "Pb 6s": 21, "Fe 3d": 12, "O 2p": 7, "Pb 6p": 2, "the rest": 2}, "shares_within_0.3_eV_of_the_conduction_band_bottom_percent": {"O 2p": 94, "Pb 6p": 2, "F 2p": 1, "Fe 3d": 1, "the rest": 1}, "shares_of_the_highest_filled_state_percent": {"F 2p": 61, "Pb 6s": 22, "Fe 3d": 12, "Pb 6p": 3, "the rest": 2}, "shares_of_the_lowest_empty_state_percent": {"O 2p": 92, "Pb 6p": 4, "F 2p": 2, "Fe 3d": 1, "the rest": 1}}, "structure": {"cell": {"a": 10.727, "b": 6.029, "c": 10.748, "beta": 111.66}, "sites": [["K", "2e", 0.1249, 0.25, 0.1243], ["K", "2e", 0.6251, 0.25, 0.6256], ["Pb", "2e", 0.2343, 0.25, 0.5145], ["Pb", "2e", 0.7334, 0.25, 0.0161], ["Fe", "2e", 0.4841, 0.25, 0.2659], ["Fe", "2e", 0.9842, 0.25, 0.7672], ["O", "2e", 0.8417, 0.25, 0.4097], ["O", "2e", 0.909, 0.25, 0.3414], ["F", "2e", 0.0899, 0.25, 0.6613], ["F", "2e", 0.371, 0.25, 0.3779], ["F", "2e", 0.5906, 0.25, 0.161], ["F", "2e", 0.8718, 0.25, 0.8799], ["F", "4f", 0.091, 0.0228, 0.8896], ["F", "4f", 0.1389, 0.5218, 0.3379], ["F", "4f", 0.3623, 0.0219, 0.1593], ["F", "4f", 0.411, 0.5205, 0.6119]], "relaxed_in": "r²SCAN+U (U = 2.5 eV on Fe)", "starting_structure": "a calculated one from the Alexandria database"}, "ground_state": {"method": "r²SCAN+U", "program": "our DFT code", "energy_above_hull_meV_per_atom": 0, "magnetic_order": "antiferromagnetic", "kind_of_order_is_decided_in_this_method": false}, "notes_on_the_results": {"notes": ["The highest energy at which K 3p holds most of the states is −10.50 eV, and the next band begins 2.95 eV above that.", "The remaining notes are on the crystal's structure and ground state.", "The crystal's relaxation began in space group P-1 with 20 atoms in the primitive cell, and didn't keep that symmetry.", "The crystal holds O₂ or O₃ units that are hardly reduced. They gain from oxygen's fitted energy without having reacted, so it looks more stable than it is.", "The magnetic order is undecided, since the lowest states are too close to rank with confidence."]}, "run_times": {"this_property": ["Our DFT code, r²SCAN+U single point with density of states (40 atoms, 36 k-points, 324-point k-mesh for the density of states, spin-polarised): 16 min on 16 vCPUs (Intel Xeon)."]}}